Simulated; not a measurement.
{"formula": "Na2Co(AsO4)(CO3)", "space_group": "P2_1/m", "property": "Bader charges", "method": {"name": "r²SCAN+U (U = 2.3 eV on Co), with Bader's analysis of the density", "program": "our DFT code", "known_error": "In our tests on over 100 crystals, our DFT code's and VASP's mean charges of an element differed by 0.01 e in the median, and by about 0.3 e at most, in perchlorates, where our DFT code's match a calculation with all the electrons."}, "notes": ["Sites are numbered by element in the order of the structure's list, and are given only where an element's atoms differ by 0.05 e or more.", "A Bader charge is not an oxidation state: in a salt it's usually smaller, and in an alloy it also counts how the atoms share the space.", "Our own script averages the atoms' charges, and gives any maximum of the density on a bond between two like atoms of a non-metal or metalloid to those atoms.", "The remaining notes are on the crystal's structure and ground state.", "In a compound of low-spin Fe, Co or Ni without moments, the gap in r²SCAN+U can be too wide as well as too narrow."], "structure": {"cell": {"a": 5.174, "b": 6.442, "c": 8.911, "beta": 92.31}, "sites": [["Na", "4f", 0.2353, -0.0086, 0.2689], ["Co", "2e", 0.7901, 0.25, 0.1612], ["C", "2e", 0.7149, 0.25, 0.4175], ["As", "2e", 0.2864, 0.25, 0.9275], ["O", "2e", 0.1377, 0.25, 0.0917], ["O", "2e", 0.5326, 0.25, 0.311], ["O", "2e", 0.6138, 0.25, 0.9624], ["O", "2e", 0.6747, 0.25, 0.5532], ["O", "2e", 0.9424, 0.25, 0.3598], ["O", "4f", 0.2, 0.0465, 0.8176]], "relaxed_in": "r²SCAN+U (U = 2.3 eV on Co)", "starting_structure": "a calculated one from the Materials Project"}, "values": {"mean_charges_e": {"Na": 0.9, "Co": 1.56, "C": 2.38, "As": 2.83, "O": -1.22}, "charges_of_unlike_sites_e": {"O1": -1.23, "O2": -1.2, "O3": -1.23, "O4": -1.33, "O5": -1.17, "O6": -1.2}, "mean_basin_volumes_Å3": {"Na": 8.4, "Co": 7.7, "C": 3.4, "As": 7.7, "O": 15.6}}, "ground_state": {"method": "r²SCAN+U", "program": "our DFT code", "energy_above_hull_meV_per_atom": 4, "magnetic_order": "none"}, "notes_on_the_results": {"notes": ["The basins leave out 3% of the cell, where the density is under 0.001 electrons per bohr³."]}, "run_times": {"this_property": ["Our DFT code, r²SCAN+U single point with Bader charges (24 atoms, 120 k-points): 33 s on 16 vCPUs (Intel Xeon)."]}}